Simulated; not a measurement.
{"formula": "CaAg2Au4Al", "space_group": "R-3m", "property": "plasma frequency and Fermi velocity", "method": {"name": "r²SCAN", "program": "The DFT code and BoltzTraP2 26.3.1", "known_error": "In our tests on 28 metals, its plasma frequencies missed the measured ones by 13% in the median and were mostly too high, most of all in the magnets Fe and FeSn, at 1.7 and 2.6 times the measured."}, "notes": ["BoltzTraP2 interpolated the bands from 1030 irreducible k-points. The sums over the Fermi surface are at 300 K, without spin–orbit coupling. The plasma frequency is Drude's, unscreened. All electrons are taken to have one mean free path λ, which isn't calculated. Correlations that make electrons heavier are left out."], "values": {"plasma_frequency_eV": 5.92, "rms_fermi_velocity_1e5_m_per_s": 10.3, "resistivity_times_mean_free_path_1e-16_ohm_m2": 15.0, "lowest_plasma_frequency_eV": 4.54, "highest_plasma_frequency_eV": 6.5, "resistivity_times_mean_free_path_along_best_axis_1e-16_ohm_m2": 12.9, "resistivity_times_mean_free_path_along_worst_axis_1e-16_ohm_m2": 22.6}, "structure": {"cell": {"a": 4.722, "c": 22.878}, "sites": [["Ca", "3a", 0, 0, 0], ["Ag", "6c", 0, 0, 0.2582], ["Au", "6c", 0, 0, 0.1354], ["Au", "6c", 0, 0, 0.389], ["Al", "3b", 0, 0, 0.5]], "relaxed_in": "r²SCAN", "starting_structure": "a calculated one from the Alexandria database"}, "ground_state": {"method": "r²SCAN", "program": "dft", "energy_above_hull_meV_per_atom": 100, "magnetic_order": "none"}, "notes_on_the_results": {"notes": ["The plasma frequency is 6.50 eV in the ab plane and 4.54 along c, with a root mean square of 5.92. On their own k-mesh, these sums have 0.23 states per eV and atom at the Fermi level.", "The resistivity times λ is 12.9 × 10⁻¹⁶ Ω m² in the ab plane and 22.6 along c, with a harmonic mean of 15.0."]}, "run_times": {"this_property": ["r²SCAN single point with band energies, 2 runs (8 atoms, 338 k-points): 24 s (bands at 58 k-points) and 48 s (bands at 144 k-points) on 4 vCPUs (Intel Xeon).", "r²SCAN single point with band energies, 5 runs (8 atoms, 338 k-points): from 10 s (bands at 396 k-points) to 17 s (bands at 1,030 k-points) on 16 vCPUs (AMD EPYC), summing to 60 s.", "BoltzTraP2, band interpolation and Boltzmann transport, 4 runs (8 atoms): from 11 s (4 bands, 58 irreducible k-points) to 27 s (5 bands, 1,030 irreducible k-points) on 4 vCPUs (AMD EPYC), summing to 81 s.", "Together these used 26 vCPU-minutes."]}}